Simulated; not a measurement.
{"what": "the Si 2p XPS line, atom by atom", "series": ["the Si 2p line in this stack, by the atom's bonds and depth, with typical atoms of the commonest and the most unlike bondings", "the Si 2p line of Si in each bonding at an interface, from that of the amorphous SiO₂ there, by the stack"], "stack": "SiO₂ on Ge(001)", "model": "The clean cell has 201 atoms and is 11.4 × 11.4 Å in the plane. It repeats 17 Å of Ge and 12 Å of amorphous SiO₂, with no vacuum. In the plane the Ge has r²SCAN's lattice constant (a = 5.677 Å). The film is one small, fully bonded network of about 2.2 g/cm³, which stands in for the glass. The channel's atoms with one, two and three bonds to O number 2, 5 and 0 at interface 1, and 2, 6 and 0 at interface 2. The cell is one of 48 networks that were annealed by switching bonds under a model of springs, with four H atoms on chosen sorts of site. The learned potential PET-MAD relaxed the lowest, and r²SCAN chose among eight for a low energy, a clean gap, a small field in the channel and a usual density. The cell was aged until 47 anneals and pushes with PET-MAD proposed nothing that r²SCAN put 0.01 eV lower. r²SCAN then relaxed its atoms and its period. A real interface has many local structures, and this is only one.", "method": "XPS binding energies by ΔSCF in VASP 6.6.1, with plane waves to 420 eV and PAW potentials, in the screened hybrid HSE06, the meta-GGA r²SCAN and the GGA PBEsol, each self-consistent. A binding energy is the total energy with one core electron taken from one atom, less the ground state's, with the atoms held. The valence electrons relax about the hole. The hole is spherical and has no spin, and the other core electrons are frozen, so there are no multiplets, spin–orbit splittings, satellites or widths. The structures were relaxed beforehand in our DFT code's HSE06. The runs have the one k-point (¼, ¼, ¼). The electron leaves the cell, and the hole's periodic images are removed by this study's own solution of Komsa and Pasquarello's model, with the layers' calculated optical permittivities. That leaves a lone hole at its nearest interface, with the thick layer on each side going on for ever, and with any layer of under 8.5 Å between them as it is. No layer has free carriers. The PAW files are Ge_d_GW, H, O and Si_GW. VASP's warning from BRMIX comes once, as a charged cell's run starts from neutral atoms' densities, and is harmless there. Where mixing didn't settle, a run went on by direct minimisation, and any error from FEXCP is that first try's.", "known_errors": "Against measurements, this study's HSE06 values (r²SCAN's at metals) were off on average by 0.32 eV (28.4%) in 55 shifts of atoms at interfaces or defects (with the right sign in 50 of the 51 of 0.3 eV or more), 0.33 eV (12.1%) in 16 shifts between layers (with the right sign in 16 of the 16 of 0.3 eV or more) and 0.42 eV (42% of a typical shift of 1 eV) in 38 lines counted from another element's or from a metal's Fermi level. Our marks are 25% with nine right signs in ten for each of the first two groups, and 0.5 eV for the third. By those, the first misses. Without GeO₂'s values, whose miss led us to change Ge's PAW file, the first group was 0.29 eV (26.6%) off, and the first misses. 49 more measured values have no calculated one. A measured peak's assignment to a bonding is itself often inferred, and some were measured on another shell, as Ga's and Ge's 3d. Of the shifts in the first two groups, Si's 36 were 0.20 eV (10.8%) off. As a test of the frozen core, HSE06's shifts between gas molecules were set against all-electron ΔSCF in PySCF: Si 2p was, on average over 5 shifts, 0.26 eV (12%) too large. In r²SCAN, a cell of twice the area moved six shifts in three clean stacks by up to 0.04 eV (4% of a shift of 1 eV), and a 4 × 4 mesh of k-points by up to 0.01. A shift between two layers includes this model's interface dipole. Its error can only be judged from the band offsets, which have the functional's own error too.", "conventions": "A shift is positive where the binding energy is higher, and counts from a layer's mean line in the clean stack: Si 2p from that of the amorphous SiO₂. A mean line is that of the layer's regular inner atoms, with their mean initial state and the mean screening of up to three of them. A shift's initial-state part is that of the core's Kohn–Sham level in the ground state, and its final-state part is the rest, which comes from how the hole is screened. Each binding energy is calculated as a difference from the same line in a gas, and put on an absolute scale by the measured Si 2p at 107.3 eV in SiH₄ (as given in Ozaki, arXiv:1607.05544, 2016). A shift uses no measured value. The valence edge of Ge is its bulk's, at the layer's middle in the clean stack, in each functional's own bands, and a crystal's includes spin–orbit coupling. Its distance from this cell's last filled level is our DFT code's, with r²SCAN's for PBEsol. A measurement from the Fermi level is higher by that level's height over the edge. An IAO charge is an atom's charge in our DFT code's intrinsic atomic orbitals, in HSE06, without the hole. Atoms keep their numbers in the clean stack. A depth counts from the plane that divides two layers, which an interface's own atoms can lie on either side of. Both interfaces are Ge(001) under SiO₂.", "mean_lines": [{"line": "Si 2p", "layer": "amorphous SiO₂", "inner_atoms": 18, "of_which_a_hole_counts_in_the_mean": 3, "shift_eV": "the zero", "Si 2p binding energy from the valence edge of Ge, eV": {"HSE06": 103.02, "r²SCAN": 103.2, "PBEsol": 103.16}, "standard_deviation_of_their_initial_state_shifts_in_PBEsol_eV": 0.16, "slope_of_the_layer's_initial_state_shifts_along_z_in_PBEsol_eV_per_nm": 0.31, "part of the line that is screening by the other layers, in the continuum model, eV": -0.27}], "atoms_with_a_hole": [{"atom": "Si112", "place": "1.4 Å into the amorphous SiO₂ from interface 1", "bonds_angstrom": {"O170": 1.603, "O175": 1.619, "O136": 1.626, "O200": 1.637}, "iao_charge": 1.8, "Si 2p shift, eV": {"HSE06": -0.83, "r²SCAN": -0.85, "PBEsol": -0.85}, "parts_of_PBEsol's_shift_eV": {"initial_state": -0.22, "final_state": -0.63}}, {"atom": "Si121", "place": "4.8 Å into the amorphous SiO₂ from interface 1", "bonds_angstrom": {"O169": 1.602, "O159": 1.605, "O134": 1.622, "O193": 1.647}, "iao_charge": 1.82, "Si 2p shift, eV": {"HSE06": -0.11, "r²SCAN": -0.12, "PBEsol": -0.12}, "parts_of_PBEsol's_shift_eV": {"initial_state": -0.08, "final_state": -0.04}}, {"atom": "Si105", "place": "5.7 Å into the amorphous SiO₂ from interface 2", "bonds_angstrom": {"O162": 1.595, "O159": 1.613, "O174": 1.619, "O151": 1.626}, "iao_charge": 1.82, "Si 2p shift, eV": {"HSE06": -0.14, "r²SCAN": -0.15, "PBEsol": -0.14}, "parts_of_PBEsol's_shift_eV": {"initial_state": -0.19, "final_state": 0.05}}, {"atom": "Si128", "place": "4.7 Å into the amorphous SiO₂ from interface 2", "bonds_angstrom": {"O179": 1.607, "O163": 1.612, "O158": 1.618, "O164": 1.626}, "iao_charge": 1.86, "Si 2p shift, eV": {"HSE06": 0.24, "r²SCAN": 0.24, "PBEsol": 0.22}, "parts_of_PBEsol's_shift_eV": {"initial_state": 0.23, "final_state": -0.01}}, {"atom": "Si100", "place": "1.1 Å into the amorphous SiO₂ from interface 2", "bonds_angstrom": {"H101": 1.477, "O150": 1.601, "O140": 1.628, "Ge8": 2.375}, "iao_charge": 1.19, "Si 2p shift, eV": {"HSE06": -1.82, "r²SCAN": -1.86, "PBEsol": -1.75}, "parts_of_PBEsol's_shift_eV": {"initial_state": -0.39, "final_state": -1.36}}], "agreement_of_the_functionals_on_those_shifts": {"margin": 0.1, "all methods": {"on_each_atom's_sign": {"agree": 5, "disagree": 0}, "on_each_pair's_order": {"agree": 9, "disagree": 0, "too_close_to_tell": 1}}, "r²SCAN against HSE06": {"on_each_atom's_sign": {"agree": 5, "disagree": 0}, "on_each_pair's_order": {"agree": 9, "disagree": 0, "too_close_to_tell": 1}, "mean_difference": -0.016, "mean_absolute_difference_as_percent_of_the_mean_size": 2.5, "mean_absolute_difference_in_changes_between_atoms_as_percent_of_their_mean_size": 1.9}, "PBEsol against HSE06": {"on_each_atom's_sign": {"agree": 5, "disagree": 0}, "on_each_pair's_order": {"agree": 9, "disagree": 0, "too_close_to_tell": 1}, "mean_difference": 0.004, "mean_absolute_difference_as_percent_of_the_mean_size": 3.8, "mean_absolute_difference_in_changes_between_atoms_as_percent_of_their_mean_size": 4.1}}, "PBEsol's initial-state shifts of all the Si atoms, with no hole": [{"layer": "Ge", "bonded_to": "two O, one Ge and one H", "atoms": 1, "mean_eV": -0.39}, {"layer": "amorphous SiO₂", "bonded_to": "four O", "atoms": 29, "mean_eV": -0.07, "range_eV": [-0.38, 0.27]}], "median minutes for one hole on 32 CPUs, with each functional starting from the last one's orbitals": {"PBEsol": 6.0, "r²SCAN": 6.7, "HSE06": 40.3}, "run_times": ["single points of the ground state in VASP, in PBEsol, then r²SCAN, then HSE06 (201 atoms): 5,835 s on 32 vCPUs (AMD EPYC).", "single points with a core hole in VASP, in PBEsol, then r²SCAN, then HSE06, 5 runs (201 atoms): 2,882 to 4,377 s each on 32 vCPUs (AMD EPYC, Intel Xeon)."]}